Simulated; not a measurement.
{"formula": "CaPu4O12", "space_group": "C2/m", "property": "magnetic ground state among collinear orders", "method": {"name": "r²SCAN+U (U = 1 eV on Pu)", "program": "dft", "known_error": "Our tests don't give its error for the magnetic order of a compound of Np or Pu, and it can choose the wrong order, or give one to a crystal that really has none."}, "notes": ["The moments are spins alone, and a site's is that within a sphere whose radius is about 0.4 of its atom's shortest bond.", "A label such as Pu1 counts that element's sites, in the structure's order.", "The values with spin–orbit coupling rest on a further run, with no atom moved and the spins started along c. All the others leave it out. A small change in an actinide's spin doesn't show that the coupling matters little.", "The moments on plutonium are the spins alone, without the orbital moment, which opposes the spin and is usually as large or larger. The real moments on plutonium, and their order, may be quite different, or they may vanish.", "With a U, an order of the f orbitals can distort a crystal far more than it really does."], "caution": "Some of these results are doubtful; see the notes after them.", "values": {"magnetic_order": "ferromagnetic", "kind_of_order_is_decided_in_this_method": true, "net_moment_μB_per_formula_unit": 10.0, "magnetisation_T": 0.42, "site_moments_μB": {"Pu1": 2.71, "Pu2": 1.84, "O4": -0.12, "O2": -0.09, "O3": -0.15, "O1": -0.12}, "with_spin_orbit": {"sizes_of_spin_moments_μB": {"Pu": {"from": 1.7, "to": 2.53}, "O": 0.11}, "net_spin_moment_μB_per_formula_unit": 9.48}, "without_it_on_the_same_k_points": {"sizes_of_spin_moments_μB": {"Pu": {"from": 1.84, "to": 2.71}, "O": 0.13}, "net_spin_moment_μB_per_formula_unit": 10.0}, "list_of_orders": [{"order": "parallel spins", "energy_meV_per_magnetic_atom": 0}, {"order": "spins opposed in half of the Pu1–Pu2 pairs at 4.06 Å, none at 4.11 Å, none of the Pu1–Pu1 pairs at 4.12 Å and half at 5.67 Å", "energy_meV_per_magnetic_atom": 3.1}, {"order": "spins opposed in all of the Pu1–Pu2 pairs at 4.06 Å, none at 4.11 Å, none of the Pu1–Pu1 pairs at 4.12 Å and all at 5.67 Å", "energy_meV_per_magnetic_atom": 6.4}, {"order": "spins opposed in all of the Pu1–Pu2 pairs at 4.06 Å, all at 4.11 Å, all of the Pu1–Pu1 pairs at 4.12 Å and none at 5.67 Å", "energy_meV_per_magnetic_atom": 25}]}, "structure": {"cell": {"a": 11.335, "b": 8.236, "c": 8.12, "beta": 133.51}, "sites": [["Ca", "2a", 0, 0, 0], ["Pu", "4e", 0.25, 0.25, 0], ["Pu", "4f", 0.25, 0.25, 0.5], ["O", "4i", 0.226, 0, 0.4124], ["O", "4i", 0.2383, 0, 0.0547], ["O", "8j", 0.0188, 0.25, 0.8347], ["O", "8j", 0.1986, 0.2007, 0.6641]], "relaxed_in": "r²SCAN+U (U = 1 eV on Pu)", "starting_structure": "a calculated one from the Alexandria database"}, "ground_state": {"method": "r²SCAN+U", "program": "dft", "energy_above_hull_meV_per_atom": 177}, "notes_on_the_results": {"notes": ["By their coarse meshes of k-points, the list's energies can be several meV off.", "The crystal's relaxation began in space group I4/mmm with 17 atoms in the primitive cell, and didn't keep that symmetry.", "The pairs that O bridges at over 140° are Pu–O–Pu at 4.06 Å (147°) and 4.12 Å (150 to 151°).", "This is the lowest state found from 18 collinear starts. The list's distances and energies, per Pu, are from rougher runs with fewer k-points, on the structure relaxed from parallel spins. With the full k-points, and relaxed only where that promised a gain, the best other state of short period (spins opposed in all of the Pu1–Pu2 pairs at 4.06 Å, none at 4.11 Å, none of Pu1–Pu1 at 4.12 Å and all at 5.67 Å) lies 6.4 meV per Pu higher. An order that turns over less often, as with two layers up and two down, or unevenly, as with one spin in four, lies closer to parallel spins, at +3.2 meV per Pu with the full k-points, but isn't counted as the best other state. The list leaves out further states, from +8.0 up.", "The electrons with a U may settle in several states, and this is the lowest that a search found in this cell. The orbitals with a U have less symmetry than the starting structure, and the atoms were free to follow."]}}